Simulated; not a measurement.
{"step": "HfCp2(NH)Cl2* + H* → HfCp2(NH)Cl* + HCl*", "abbreviations": {"Cp": "cyclopentadienyl, C5H5"}, "face": "HfN(100)", "about": "Part of a network of reactions for the thermal atomic layer deposition of HfN on itself. The slab was cut from the crystal at rev-vdW-DF2's lattice (a = 4.529 Å), and is 6.9 Å thick, with its lowest 50% of atoms held and Hf and N outermost. In rev-vdW-DF2 it had the lowest surface energy of 6 endings with the film's own formula, of 6 low-index faces that aren't polar, each in its smallest cell. In rev-vdW-DF2's tests of this slab with Cl, CO and an adatom, a finer k-mesh than the energies' moved an energy of adsorption by up to 0.02 eV (1.1%), a wider cell (where the site was the same) by 0.01 eV (0.6%), and more held layers by 0.07 eV (3.0%), where the percentages are of those energies' mean size. Its low work function can bring the program's warning of density in the vacuum, but 7.5 Å more vacuum moved the energies of NH₃, NH₂ and Br by at most 0.001 eV (0.1% of their binding). Vibrations are taken on a rigid slab, so by the reduced mass the stretch of a bond to one of its N, other than H's, can be a quarter or more too low.", "method": "Plane-wave PAW DFT in our DFT code. rev-vdW-DF2 made the structures and vibrations, from starts that learned potentials proposed, and r²SCAN+rVV10, optB88-vdW and RPBE are single points on those structures. optB88-vdW is close kin to rev-vdW-DF2, so their agreement shows little, and RPBE has no dispersion, so it binds large fragments too weakly. A star marks what is adsorbed. Each fragment is alone in its cell on a clean face, where a film that grows is crowded and rough. Energies are electronic, with no zero-point energy unless they say so. The slab is Hf60N60, with its lowest 60 atoms held, in a cell of 1.54 nm² by 27.5 Å, with a dipole correction. Its k-mesh is 2×2 shifted for structures and 3×3 shifted for energies, which are extrapolated from a Gaussian smearing of 0.2 eV. Each energy had a search for lower electronic states. rev-vdW-DF2's also tested for a magnet, and the other methods have spin only where it found one. Reactants and products are each at their lowest found, and apart, from runs that aren't among those timed here.", "search": "The learned potential PET-MAD began 36 scans and 80 guesses with the bonds half made, and refined the lowest.", "known_errors": ["Against 9 binding energies of H, O and small molecules on Ru, Rh and Ir, derived from measurements, the mean absolute error was 0.33 eV (29% of the mean size) in rev-vdW-DF2, 0.49 (43%) in r²SCAN+rVV10, 0.33 (29%) in optB88-vdW and 0.29 (25%) in RPBE. In rev-vdW-DF2, all of them were too strong. RPBE's error is mostly that of NH₃ and two alkanes, which it binds too weakly or not at all. In rev-vdW-DF2, 7 differences between them of over 0.2 eV (0.61 on average) were 25% off, and 100% had the right sign. So rev-vdW-DF2 missed our pass mark (0.2 eV and 25%, with differences under 50% off and 85% right in sign). Trends between faces are barely tested. No measured case had a halogen, a precursor or a large ligand, or was on Mo or a compound.", "In all 26 whole reactions that were checked against tabulated enthalpies (of metal halides, carbonyls and RuO₄), all four methods put the way from the gaseous precursor to the film too far uphill, by a mean 1.6 to 1.9 eV a molecule (47% to 57% of the mean size). Their spread doesn't show this error, and how it's shared among the steps is unknown.", "A random 162 steps were searched again on PET-MAD alone, about three times as hard and from another seed. In rev-vdW-DF2 its top was over 0.1 eV lower (about 14% of a typical barrier) in 24, and that much higher in 11. Only 10 of the lower ones were converged saddles that lead to the products, and those were at most 0.5 eV lower.", "As a test of the program alone, VASP made r²SCAN+rVV10 single points on the same structures for 1099 steps of smaller fragments without spin. Its barriers differed from our DFT code's by a mean 0.004 eV (0.6% of their mean size), and by at most 0.03."], "outcome": "Its barrier is unknown, which doesn't show that the step is slow. The search with the potential found no path from these reactants to these products.", "notes": ["HCl* has no energy, as it relaxed to Cl* + H*.", "Whatever has over nine atoms other than H is in a wider cell than the rest. Each energy is taken against its own cell's clean slab."], "run_times": ["a search for a fragment's poses with the learned potential PET-MAD (145 atoms): 1,604 s on 16 vCPUs (Intel Xeon).", "a search for a step's saddles with the learned potential PET-MAD (146 atoms): 2,451 s on 16 vCPUs (Intel Xeon)."]}